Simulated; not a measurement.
{"formula": "Ca3MnSc3Se8", "space_group": "R-3m", "property": "electric field gradients and quadrupole couplings", "method": {"name": "r²SCAN", "program": "dft", "known_error": "In our tests on 74 crystals, none a known magnet or with a U, 83 quadrupole couplings lay typically 10% from the measured ones, but small ones can be far off, and in four salts with nearly degenerate d orbitals Fe's Mössbauer splittings were mostly 1.6 to 3 times too large."}, "notes": ["The gradients are for atoms at rest. Vzz is the tensor's principal value of largest size. A coupling is the size of eQVzz/h, for the isotope's tabulated quadrupole moment Q (Stone, IAEA, INDC(NDS)-0833, 2021). A site's number counts its element's sites in the structure's order.", "The gradients are those of the magnetic state, whose order, uneven filling of the orbitals or slight distortion can give a site a gradient or an asymmetry that the structure's symmetry forbids. Where it makes a site's atoms differ, the largest is given. An NQR line leaves out the hyperfine field of that order, which would split it.", "The remaining notes are on the crystal's structure and ground state.", "Without a U, r²SCAN can turn an insulating sulfide or selenide with moments into a metal, as r²SCAN did GaV₄S₈ in our tests, though most such metals had no gap in HSE06 either.", "r²SCAN can give a metal moments that are too large, or that the real one lacks, and can choose the wrong order."], "caution": "Some of these results are doubtful; see the notes after them.", "values": {"sites": {"Ca": {"Vzz_1e21_V_per_m2": 0.65, "asymmetry": 0.69, "isotope": "43Ca", "quadrupole_coupling_size_MHz": 0.643, "highest_NQR_line_MHz": 0.131}, "Mn": {"Vzz_1e21_V_per_m2": 0.31, "asymmetry": 0.0, "isotope": "55Mn", "quadrupole_coupling_size_MHz": 2.47, "highest_NQR_line_MHz": 0.74}, "Sc": {"Vzz_1e21_V_per_m2": 1.2, "asymmetry": 0.07, "Vzz_axis": "towards a neighbouring Se", "isotope": "45Sc", "quadrupole_coupling_size_MHz": 6.38, "highest_NQR_line_MHz": 1.37}, "Se1": {"Vzz_1e21_V_per_m2": 0.41, "asymmetry": 0.0}, "Se2": {"Vzz_1e21_V_per_m2": -3.22, "asymmetry": 0.12}}}, "structure": {"cell": {"a": 7.885, "c": 20.011}, "sites": [["Ca", "9d", 0.5, 0, 0.5], ["Mn", "3a", 0, 0, 0], ["Sc", "9e", 0.5, 0, 0], ["Se", "6c", 0, 0, 0.2563], ["Se", "18h", 0.1651, 0.8349, 0.5908]], "relaxed_in": "r²SCAN", "starting_structure": "a calculated one from the Alexandria database"}, "ground_state": {"method": "r²SCAN", "program": "dft", "energy_above_hull_meV_per_atom": 60, "magnetic_order": "antiferromagnetic", "kind_of_order_is_decided_in_this_method": false}, "notes_on_the_results": {"notes": ["Among the atoms of Sc, Vzz lies along 3 different directions.", "At Ca, Mn, Se1 and Se2, a coarser mesh of k-points may change the gradient by up to a quarter, or by 0.04 × 10²¹ V/m² where it is small.", "The remaining notes are on the crystal's structure and ground state.", "The magnetic order is undecided, since the lowest states are too close to rank with confidence.", "The ground state's Fermi level lies about 0.5 eV above a gap of about 0.5 eV, with 2 electrons between them for every 30 atoms."]}, "run_times": {"this_property": ["r²SCAN single point with electric field gradients, 2 runs (30 atoms, spin-polarised): 53 s (81 k-points) and 1.9 min (196 k-points) on 16 vCPUs (Intel Xeon)."]}}